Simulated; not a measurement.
{"property": "capture of carriers at a defect's level", "host": "polar orthorhombic HfO₂", "formula": "HfO2", "space_group": "Pca2_1", "defect": "Lu on a site of Hf", "symbol": "Lu_Hf", "level": "(+1/0)", "series": ["Capture at the levels of Lu_Hf in polar orthorhombic HfO₂", "Capture at the (+1/0) level of Lu_Hf in polar orthorhombic HfO₂, alone and with a neighbouring defect", "Capture at the (+1/0) level of defects on a site of Hf in polar orthorhombic HfO₂", "Capture at the (+1/0) level of Lu on a cation's site, in several hosts"], "method": "Every value is calculated by DFT, and not measured, in our plane-wave PAW DFT code. Each is under its method's name: the screened hybrid HSE06; DD-r²SCAN, which is r²SCAN with a share of 1/ε∞ = 0.212 of unscreened exact exchange; the middle-range hybrid HISS; or plain r²SCAN, whose gap is too narrow. The cell has 144 sites, on r²SCAN's lattice, with one mean-value k-point and smooth cutoffs centred on 510 eV (HSE06 and HISS) and 540 eV (DD-r²SCAN and r²SCAN). Each charge's start came from a search of many sites, shapes and spins in r²SCAN and HSE06, on an earlier build. HSE06 relaxed those starts. To find two states that a downhill path joins, one charge's structure is then given the other charge and relaxed. Each method relaxed both states at those spins, and followed each along the line through the minima, with closed shells kept unpolarised. Lower electronic states were searched for at both minima's structures, and not at the other points. The points take a looser SCF tolerance than the default, which moved a test's energy by under 0.2 meV. Where the carrier leaves its orbital on the defect, the difference of the two curves is extended as a straight line. Levels have Kumagai and Oba's correction (Phys. Rev. B 89, 195205), and count from that method's own band edges. The ions beyond the cell are added, as a second vibration that a point charge displaces, to the relaxation energies, Huang–Rhys factors, light, barriers and cross-sections. Cross-sections follow Alkauskas, Yan and Van de Walle (Phys. Rev. B 90, 075202), on each method's anharmonic curves. All take HSE06's electron–phonon coupling with the bands within 26 meV of the edge, uncorrected for the cell's charge, and a point charge's Sommerfeld factor at HSE06's harmonic mean mass. That analysis is by our own code. There is no spin–orbit coupling, dispersion term, vibrational entropy or narrowing of the gap by vibrations.", "lab_check": {"result": "This kind missed most of the marks that were set before it was compared with measurements. Only its levels passed. The figures are HSE06's, mostly for Si, Ge and GaN, and no gate oxide or silicon nitride was checked.", "levels": "Passed in HSE06 and DD-r²SCAN, and missed in the other two. 55 of 57 were found, and missed by 0.13 eV on average (10% of the gap), and by up to 0.67. DD-r²SCAN's missed by 0.13, HISS's by 0.18 and r²SCAN's by 0.28. Differences within a host missed by 0.14 eV, which is 90% of their mean size, though those over 0.2 eV had the right sign in 93% of pairs. The only three in oxides (Ga₂O₃ and ZnO) were all about 0.4 eV too shallow (34 to 71% of their depth). HSE06's gaps of GaN and AlN are 8% too narrow, and the other hybrids' 5 to 16% too wide. Oxides' gaps may be further off.", "relaxation_energies": "Missed. 20 were too large by 0.17 eV on average (53% of the measured mean), as an offset and not a factor, and the other hybrids' were larger still. In GaN about 0.07 eV of that comes from how the measured ones are defined. Changes within a host were good to 28%, and those over 0.1 eV had the right sign in 96% of pairs. Ten phonon energies were 37% too low, largely as they leave out the ions beyond the cell.", "light": "Missed. All 16 energies were too low, by 0.45 eV on average (17%; DD-r²SCAN's missed by 12% and HISS's by 11%) and by up to 1.3 in ZnO, though changes over 0.2 eV within a host all had the right sign. Ten widths in GaN were within 11% on average, but their order was unreliable.", "cross_sections": "Missed badly. 30 of 44 got a value. The 16 that release under three times their relaxation energy were off by a median factor of 10, and by up to 10⁵. The other 14 were off by a median factor of about 6,000, and by up to 10¹⁰ or more, nearly all too low, as were all 7 at attractive centres.", "barriers": "Missed. The cross-sections' own had a value for only 11, which missed by 0.02 eV on average, or as much as their size. Of the 16 classical barriers on the curves, 8 were under 0.1 eV, and the rest were 0.12 to 2.3 eV. So a high barrier or a small cross-section here doesn't show that the real capture is slow."}, "known_error": "A random sample, of 69 levels of 25 defects, was repeated in HSE06 in a cell about twice as large, at one k-point. In gaps over 2 eV the levels moved by 0.3% of the gap on average, the relaxation energies by 1.5% of their mean and the barriers by 5% of theirs. In narrower gaps those were 1.3%, 7% and 27%, the last mostly in a few cases. Cross-sections typically moved under twofold, but at worst by over 10⁵ (in Ge). By the later, fuller set of those repeats, about one in nine distances between the minima, and one in seven Huang–Rhys factors, moved by 10% or more. Searching 26 crossings in all coordinates changed their barriers by about 20% of their mean, and lowered 5 by over 0.1 eV. In a small cell, VASP's HSE06 repeated 172 sums of the two relaxation energies to 0.3% of their mean in the wider gaps, and to 0.5% in the narrower. In one more it ended in another electronic state, and was 55% higher. A barrier that rests on an extended curve is rough. Searching 61 defects again, with three times the random moves, found a lower state at 7 of their 183 stable charges (4%).", "definitions": "Q is the mass-weighted distance along the straight line from the higher charge's minimum (x = 0) to the lower's (x = 1). A charge's relaxation energy is its energy at the other's structure above its own minimum. Its phonon energy is from the cell's curvature along Q about that minimum, and its Huang–Rhys factor counts the phonons in its relaxation. A barrier on the curves is the least classical energy at which the two states meet, with the carrier at its band's edge. Tunnelling or a crossing off the line can make a real activation energy far lower, and a repulsive centre's field adds to it. Marcus's is (released − λ)²/4λ, for the mean relaxation energy λ, where the two are within twofold. A capture is inverted if it releases more than the final charge's relaxation energy. Light's energies are vertical ones, between the level and that band's edge. They're given where they lie in the gap and both charges keep the carrier on the defect, and don't show that it glows. A width is at half height, for a Gaussian. It takes one vibration along the line for all those in the cell, and so is narrower than they would give wherever soft and stiff ones both take part. A cross-section is for direct capture by many phonons alone, into one final structure, and is the coefficient over √(3kT/m), with the density-of-states mass. It leaves out capture through excited or hydrogen-like states, other vibrations, Auger capture and light, so a real one can be far larger. The carrier is taken to be in its band, though many oxides trap holes by themselves. A host's atom between the sites, with an empty site beside it, has sometimes just swung aside by about 1 Å, with its bonds whole. A small v is a vacancy.", "notes_with_values_in_HSE06_unless_they_name_another_method": ["Some of these results are doubtful; see the notes after them."], "band_gap_eV": {"HSE06": 6.09, "DD-r²SCAN": 6.88, "HISS": 6.97, "r²SCAN": 4.94}, "level_above_valence_band_eV": {"HSE06": 0.45, "DD-r²SCAN": 0.84, "HISS": 0.88, "r²SCAN": -0.07}, "distance_between_the_minima_u½Å": {"HSE06": 3.27, "DD-r²SCAN": 3.4, "HISS": 3.53, "r²SCAN": 2.35}, "longest_move_of_an_atom_Å": {"HSE06": 0.18, "DD-r²SCAN": 0.15, "HISS": 0.16, "r²SCAN": 0.11}, "part_of_each_relaxation_energy_from_ions_beyond_the_cell_eV": 0.29, "states": [{"charge": 1, "net_spin_μB": 2, "structure_in_HSE06": "One Lu lies on a 7-fold site of Hf, with 7 O at 2.12 to 2.39 Å.", "relaxation_is_a_rough_one_from_an_extended_curve_in": "HSE06, DD-r²SCAN and r²SCAN", "relaxation_energy_eV": {"HSE06": 0.95, "DD-r²SCAN": 1.08, "HISS": 1.18, "r²SCAN": 0.53}, "phonon_energy_meV": {"HSE06": 25, "DD-r²SCAN": 25, "HISS": 26, "r²SCAN": 19}, "Huang_Rhys_factor": {"HSE06": 30.0, "DD-r²SCAN": 35.0, "HISS": 37.0, "r²SCAN": 16.0}}, {"charge": 0, "net_spin_μB": 1, "structure_in_HSE06": "One Lu lies on a 7-fold site of Hf, with 7 O at 2.13 to 2.34 Å.", "relaxation_energy_eV": {"HSE06": 1.32, "DD-r²SCAN": 1.33, "HISS": 1.42, "r²SCAN": 0.66}, "phonon_energy_meV": {"HSE06": 29, "DD-r²SCAN": 28, "HISS": 28, "r²SCAN": 27}, "Huang_Rhys_factor": {"HSE06": 40.0, "DD-r²SCAN": 41.0, "HISS": 43.0, "r²SCAN": 17.0}}], "electron_capture": {"reaction": "Lu_Hf(+1) + e⁻ → Lu_Hf(0)", "centre": "attractive", "energy_released_eV": {"HSE06": 5.64, "DD-r²SCAN": 6.03, "HISS": 6.09, "r²SCAN": 5.01}, "barrier_rests_on_an_extended_curve_in": "HSE06, DD-r²SCAN, HISS and r²SCAN", "barrier_on_the_curves_eV": {"HSE06": "over 2.5", "DD-r²SCAN": "over 2.5", "HISS": "over 2.5", "r²SCAN": "over 2.5"}, "Marcus's_barrier_eV": {"HSE06": "over 2.5", "DD-r²SCAN": "over 2.5", "HISS": "over 2.5", "r²SCAN": "over 2.5"}, "emitted_light_eV": {"HSE06": 4.31, "DD-r²SCAN": 4.71, "HISS": 4.67, "r²SCAN": 4.36}, "its_width_at_0_K_eV": {"DD-r²SCAN": 0.54, "HISS": 0.55, "r²SCAN": 0.41}, "doubts_on_the_cross_section": "In HSE06 the capture releases over three times its relaxation energy, where one vibration gives far too little, and other routes usually take over. The coupling was taken at a minimum beyond the stretch over which the curves follow one orbital, so it may be another orbital's. An attractive centre often captures much faster through its hydrogen-like states.", "direct_multiphonon_cross_section_at_300_K_cm²": {"HSE06": "under 1e-24", "DD-r²SCAN": "under 1e-24", "HISS": "under 1e-24", "r²SCAN": "under 1e-24"}, "in_HSE06": {"coupling_eV_per_u½Å": 0.0062, "coupling_taken_at": "Lu_Hf(+1)", "Sommerfeld_factor_at_300_K": 10.0}}, "hole_capture": {"reaction": "Lu_Hf(0) + h⁺ → Lu_Hf(+1)", "centre": "neutral", "energy_released_eV": {"HSE06": 0.45, "DD-r²SCAN": 0.84, "HISS": 0.88, "r²SCAN": -0.07}, "barrier_rests_on_an_extended_curve_in": "HSE06, DD-r²SCAN, HISS and r²SCAN", "barrier_on_the_curves_eV": {"HSE06": 0.08, "DD-r²SCAN": 0.02, "HISS": 0.04}, "Marcus's_barrier_eV": {"HSE06": 0.1, "DD-r²SCAN": 0.03, "HISS": 0.03, "r²SCAN": 0.19}, "absorbed_light_that_frees_the_carrier_eV": {"HSE06": 1.77, "DD-r²SCAN": 2.17, "HISS": 2.3, "r²SCAN": 0.58}, "doubts_on_the_cross_section": "The coupling was taken at a minimum beyond the stretch over which the curves follow one orbital, so it may be another orbital's. A value over 1.2e-14 cm² passes what s-wave scattering allows at 300 K, so it only shows that the capture is very fast.", "direct_multiphonon_cross_section_at_300_K_cm²": {"HSE06": 1.7e-15, "DD-r²SCAN": 1.9e-14, "HISS": 8.5e-15, "r²SCAN": 1.2e-17}, "its_range_among_the_hybrids_in_decades": 1.0, "in_HSE06": {"coupling_eV_per_u½Å": 0.028, "coupling_taken_at": "Lu_Hf(+1)", "Sommerfeld_factor_at_300_K": 1.0, "coefficient_at_300_K_cm³_per_s": 1.1e-08, "cross_section_cm²": {"150 K": 9.2e-16, "450 K": 2.4e-15}, "its_activation_energy_near_300_K_eV": 0.02}}, "agreement_between_methods": {"the_level_lies": {"in the gap's lower half": "HSE06, DD-r²SCAN and HISS", "outside the gap": "r²SCAN"}, "the_lower_barrier_on_the_curves_is": {"the hole's": "HSE06, DD-r²SCAN, HISS and r²SCAN"}, "the_electron's_capture_is": {"inverted": "HSE06, DD-r²SCAN, HISS and r²SCAN"}, "the_hole's_capture_is": {"not inverted": "HSE06, DD-r²SCAN, HISS and r²SCAN"}, "range_of_λ_among_the_hybrids_as_percent_of_its_mean": 13}, "atoms_in_HSE06": {"orbital_that_takes_the_carrier": "By Löwdin's projections at x = 0.5 and one k-point, which can make like atoms differ, it has 42% on O10 (mostly p) and 32% on O7 (mostly p), and 11% on the half of the atoms that is furthest from the defect.", "bonds_and_near_distances_that_change_most_Å_from_+1_to_0": ["O7–O10 2.35 → 2.69", "O7–Lu1 2.389 → 2.220", "Hf3–O10 2.270 → 2.138", "O10–Hf2 2.127 → 2.034", "O11–Hf1 2.158 → 2.240", "Hf2–O12 2.154 → 2.235", "O9–Hf1 2.073 → 2.140"], "columns": "atom | place at x = 0, in Å from the defect's middle | move to x = 1, in Å | moments at x = 0 and 1, in μB | Bader charges likewise", "nearest_atoms": ["Lu1 | 0.00 0.00 0.00 | 0.01 0.01 -0.02 | 0.02 0.01 | 2.25 2.25", "O1 | 0.83 1.81 -0.72 | 0.07 -0.01 -0.02 | 0.01 0.00 | -1.38 -1.38", "O2 | 1.40 -0.99 1.33 | 0.01 0.00 0.01 | 0.01 0.01 | -1.39 -1.40", "O3 | -1.16 -1.38 -1.28 | 0.02 -0.04 0.01 | 0.00 0.00 | -1.41 -1.41", "O4 | 1.60 -1.01 -1.26 | 0.01 -0.01 0.00 | 0.00 0.00 | -1.39 -1.40", "O5 | -1.28 -1.34 1.34 | 0.00 0.00 0.00 | 0.00 0.00 | -1.40 -1.40", "O6 | -0.71 1.16 1.90 | 0.05 -0.03 0.02 | 0.61 0.68 | -0.99 -0.93", "O7 | -1.98 1.09 -0.76 | 0.18 -0.03 0.01 | 0.37 0.01 | -1.15 -1.38", "Hf1 | -2.58 2.84 0.05 | -0.03 -0.13 -0.05 | -0.01 0.00 | 2.77 2.77", "O8 | -3.01 1.71 1.85 | -0.04 -0.02 -0.01 | 0.27 0.17 | -1.23 -1.29", "O9 | -1.21 3.74 1.32 | -0.01 -0.06 -0.02 | 0.01 0.01 | -1.39 -1.39", "O10 | -4.26 1.66 -0.66 | -0.14 0.08 0.01 | 0.52 0.00 | -1.05 -1.38", "Hf2 | -5.28 -0.07 0.06 | 0.02 0.10 -0.02 | 0.00 0.00 | 2.78 2.78", "O11 | -3.86 4.05 1.30 | 0.01 0.00 0.00 | 0.00 0.00 | -1.40 -1.40", "Hf3 | -4.92 2.74 -2.55 | 0.00 -0.02 0.07 | 0.00 0.00 | 2.78 2.78", "O12 | -6.49 -1.34 1.30 | -0.01 0.01 0.00 | 0.00 0.00 | -1.40 -1.40", "O13 | -6.92 1.04 -0.68 | -0.08 -0.01 0.01 | 0.03 0.00 | -1.37 -1.38"]}, "curves_in_HSE06": {"columns": "x | Q in u½Å | the cell's energy in eV above its own minimum, of Lu_Hf(+1) | of Lu_Hf(0). Brackets mark a point that the curve leaves out, as one charge's electrons are changing their state there or before it, and a dash one that wasn't obtained.", "points": ["-1.63 | -5.35 | 2.629 | –", "-1.24 | -4.05 | 1.423 | –", "-0.84 | -2.75 | 0.619 | –", "-0.43 | -1.42 | 0.158 | (1.368)", "0.00 | 0.00 | 0.000 | (1.030)", "0.25 | 0.82 | 0.047 | 0.589", "0.50 | 1.64 | 0.180 | 0.262", "0.75 | 2.46 | 0.376 | 0.065", "1.00 | 3.27 | (0.546) | 0.000", "1.37 | 4.47 | (0.689) | 0.141", "1.75 | 5.75 | (1.122) | 0.603", "2.15 | 7.03 | – | 1.406", "2.55 | 8.35 | – | 2.609"]}, "host_crystal": {"primitive_cell_Å": ["0.0000 5.0301 0.0000", "0.0000 0.0000 5.0588", "5.2461 0.0000 0.0000"], "supercell_matrix": [[-2, 1, -1], [1, -2, -1], [-1, -2, 1]], "nearest_image_Å": 12.4, "means_over_directions_in_r²SCAN": {"optical_permittivity": 4.71, "static_permittivity": 21.6, "mean_longitudinal_optical_phonon_meV": 81}, "masses_of_one_band_and_valley_in_HSE06": {"electron": {"density_of_states": 1.9, "harmonic_mean": 1.8}, "hole": {"density_of_states": 3.5, "harmonic_mean": 1.9}}}, "notes_on_the_results": {"notes_with_values_in_HSE06_unless_they_name_another_method": ["The search for starts, in HSE06 or r²SCAN, met a state well under its own lowest Lu_Hf(+1), at this charge or another, in which the host had rearranged further or another defect had formed. That state wasn't taken as a start.", "The search for starts, in HSE06 or r²SCAN, met a state well under its own lowest Lu_Hf(0), at this charge or another, in which the host had rearranged further or another defect had formed. That state wasn't taken as a start.", "In HSE06 and HISS the carrier changes its orbital on the defect between the minima. The curves keep to one orbital, so barriers beyond that change are less sure.", "In r²SCAN the level lies outside the gap, so one of the two charges would give up its carrier to a band.", "With no defect, this host traps two holes in HSE06 as an O–O bond, and this level is little deeper than that, if at all. "]}, "run_times": ["HSE06 relaxation and search for lower electronic states in our DFT code, 3 runs (144 atoms): 43 to 51 s each on one H100.", "HSE06 in our DFT code: both charges' relaxations, the points of both curves, and the searches for lower electronic states (144 atoms): 303 s on one H100.", "HSE06 relaxation of the perfect supercell, and band edges in the primitive cell, in our DFT code (144 atoms): 20 s on one H200.", "HSE06 electron–phonon couplings with the band edges in our DFT code (144 atoms): 143 s on one H100.", "DD-r²SCAN in our DFT code: both charges' relaxations, the points of both curves, and the searches for lower electronic states (144 atoms): 445 s on one H100.", "DD-r²SCAN relaxation of the perfect supercell, and band edges in the primitive cell, in our DFT code (144 atoms): 23 s on one H200.", "HISS in our DFT code: both charges' relaxations, the points of both curves, and the searches for lower electronic states (144 atoms): 385 s on one H100.", "HISS relaxation of the perfect supercell, and band edges in the primitive cell, in our DFT code (144 atoms): 46 s on one H200.", "r²SCAN in our DFT code: both charges' relaxations, the points of both curves, and the searches for lower electronic states (144 atoms): 2,280 s on 32 vCPUs (AMD EPYC 9755).", "r²SCAN relaxation of the perfect supercell, and band edges in the primitive cell, in our DFT code (144 atoms): 34 s on 32 vCPUs (AMD EPYC)."]}